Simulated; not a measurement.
{"reaction": "GeCl3(O2CH) → GeHCl3 + CO2", "what": "β-Hydride elimination from O2CH in trichloro(formato)germane, in the gas", "ligands": {"O2CH": "formato"}, "about": "Each species is calculated as one uncharged molecule in vacuum, in its lowest form found, whatever its form in a real solid, liquid or vapour. Molecules are chosen to fill series, and some have never been made.", "series": ["β-Hydride elimination from O2CH in MCl3(O2CH), in the gas", "β-Hydride elimination from X in GeCl3X, in the gas"], "method": {"program": "The DFT code, in Gaussian basis sets, with all electrons and scalar relativity (X2C).", "structures": "Shapes, conformers and spins were searched with the learned potential OrbMol-v2. The lowest few of each spin were then relaxed in PBE0-D3(BJ), which also gave the harmonic vibrations. That used x2c-TZVPPall on C and H, and the energies' basis on other atoms.", "energies": "Single points on those structures, each with a search for lower electronic states, in x2c-TZVPPall (quadruple zeta from K on) with added diffuse functions, and with no counterpoise correction. Open shells are unrestricted, and so is a singlet where that lowers it. Each species has the spin that is lowest in ωB97M-V, which is the main method. ωB97M(2) is a double hybrid.", "CCSD(T)": "On restricted Hartree–Fock orbitals, in x2c-TZVPPall, plus MP2's change on going to x2c-QZVPPall with added diffuse functions. Hf to Hg instead have cc-pwCVTZ-PP and cc-pwCVQZ-PP, with core potentials. The valence is correlated, with any shells just under it, and the rest is frozen. It isn't extrapolated to a complete basis.", "thermal_terms": "An ideal gas at 1 bar, of rigid rotors with PBE0-D3(BJ)'s unscaled harmonic vibrations. The entropy of modes under about 100 cm⁻¹ is damped by Grimme's formula. Only one conformer counts, so entropies and free energies of floppy molecules are rough. All the methods share these terms, and the spin–orbit shift.", "charges_and_bond_orders": "Intrinsic charges and spin populations come from the DFT code's own form of intrinsic atomic orbitals, and bond orders are Wiberg–Mayer indices in similar orbitals.", "spin_orbit_coupling": "Only degenerate radicals' first-order lowering is counted, from their PBE0 orbitals, or for a free atom from the DFT code's built-in PBE atom."}, "check_against_measurements": "This kind of step is unchecked, as the check had no such case. On 16 measured enthalpies of reductive elimination (of H2, CH4, SiH4 or a halogen, mostly from groups 13 and 14), ωB97M-V is off by a mean of 11 kJ/mol (3.7%), and passes the marks that were set beforehand.", "check_of_the_search": "Of 139 random reactions that were searched again, with 2.5 times the effort and other random starts, 0 of 263 species and 2 of 32 saddles came out over 4 kJ/mol lower. The largest fall in a barrier was 41 kJ/mol (13%). The reaction enthalpies moved by a mean of 0.1 kJ/mol (0.04%). That leaves out 1 whose repeat hadn't ended.", "products_less_reactants": {"enthalpy_at_298_K_kJ_per_mol": {"ωB97M-V": -0.3, "PBE0-D3(BJ)": -2.9, "r²SCAN-D4": -5.2, "ωB97M(2)": -2.2, "CCSD(T)": -0.6}, "agreement": "The 5 values leave its sign open, as at least one is within 4 kJ/mol of zero. They span 5 kJ/mol.", "its_parts_kJ_per_mol": {"ωB97M-V electronic energy": 10.1, "spin–orbit shift": 0.0, "PBE0-D3(BJ) zero-point energy": -11.2, "heating to 298 K": 0.7}, "PBE0-D3(BJ)_entropy_at_298_K_J_per_mol_K": 139, "ωB97M-V_Gibbs_energy_at_1_bar_kJ_per_mol": {"298 K": -42, "500 K": -71, "700 K": -101}, "D3(BJ)_dispersion's_part_of_PBE0's_value_kJ_per_mol": 9.1}, "barrier": {"path": "One step, in the reactant's spin, in which a hydrogen moves from the ligand's β carbon to the centre, through a four-membered ring. No other mechanism was searched, and one may be faster.", "search": "It's the lowest found in 16 tries with the learned potential OrbMol-v2, refined in PBE0-D3(BJ). It was followed downhill to both sides in PBE0-D3(BJ) too.", "check_against_measurements": "This reaction counts as unchecked, as the check had too few cases like it. A check on 9 measured activation energies (of β-hydride elimination from alkyls of B, Al and Ga, and of the decay of SiH4, Si2H6 and GeH4) missed its marks, as only 5 gave a saddle in PBE0. With ωB97M-V added for such saddles, 9 of the same cases give one, and ωB97M-V is off by a mean of 10 kJ/mol (6.3%), and most on Si2H6, whose saddle lies under its products. Its changes between like molecules are 83% off, and too few are clear for a verdict.", "from_the_separate_reactants_to_the_saddle_without_tunnelling": {"enthalpy_at_298_K_kJ_per_mol": {"ωB97M-V": 207.1, "PBE0-D3(BJ)": 187.4, "r²SCAN-D4": 176.0, "ωB97M(2)": 208.5, "CCSD(T)": 211.6}, "agreement": "The 5 values agree on its sign. They span 36 kJ/mol, or 17% of ωB97M-V's.", "its_parts_kJ_per_mol": {"ωB97M-V electronic energy": 219.8, "spin–orbit shift": 0.0, "PBE0-D3(BJ) zero-point energy": -12.0, "heating to 298 K": -0.7}, "PBE0-D3(BJ)_entropy_at_298_K_J_per_mol_K": -5, "ωB97M-V_Gibbs_energy_at_1_bar_kJ_per_mol": {"298 K": 208, "500 K": 209, "700 K": 211}, "D3(BJ)_dispersion's_part_of_PBE0's_value_kJ_per_mol": -0.1}, "saddle_in_PBE0-D3(BJ)": {"imaginary_wavenumber_cm⁻¹": 555, "breaking": [{"bond": "C–H", "length_Å": 1.37, "order": 0.44}, {"bond": "Ge–O", "length_Å": 2.099, "order": 0.29}], "forming": [{"bond": "Ge–H", "length_Å": 1.751, "order": 0.36}], "moving_hydrogen's_intrinsic_charge_e": -0.04, "centre's_intrinsic_charge_e": 1.06, "atoms_Å": "Ge 0.000 0.000 0.000; Cl -0.689 -0.868 -1.796; Cl 1.414 1.558 -0.160; Cl 1.101 -1.595 0.950; O -1.579 1.382 -0.020; C -1.941 0.951 1.083; O -2.731 1.058 1.940; H -1.048 -0.037 1.402"}}, "rates": {"method": "Transition-state theory for this one path, with no tunnelling or recrossing. It's capped where the step or its reverse would outrun the collisions of hard spheres 5 Å across. It's the forward rate alone, in the high-pressure limit, so a small molecule at a reactor's pressure can be far slower, and a surface far faster. The rates aren't checked against measurements, and an error of 10 kJ/mol changes one 8-fold at 300 °C. The methods share their entropies, whose error can be tenfold too, and isn't in the spread.", "200 °C": {"log10_of_the_rate_per_s": {"ωB97M-V": -10.1, "PBE0-D3(BJ)": -7.9, "r²SCAN-D4": -6.7, "ωB97M(2)": -10.3, "CCSD(T)": -10.6}, "spread_across_methods_in_powers_of_ten": 3.9, "in_ωB97M-V": {"set_by": "the saddle", "ΔH_kJ_per_mol": 207, "log10_of_the_prefactor_of_exp(−ΔH/RT)_per_s": 12.7}}, "300 °C": {"log10_of_the_rate_per_s": {"ωB97M-V": -6.0, "PBE0-D3(BJ)": -4.3, "r²SCAN-D4": -3.2, "ωB97M(2)": -6.2, "CCSD(T)": -6.5}, "spread_across_methods_in_powers_of_ten": 3.2, "in_ωB97M-V": {"set_by": "the saddle", "ΔH_kJ_per_mol": 206, "log10_of_the_prefactor_of_exp(−ΔH/RT)_per_s": 12.7}}, "400 °C": {"log10_of_the_rate_per_s": {"ωB97M-V": -3.2, "PBE0-D3(BJ)": -1.7, "r²SCAN-D4": -0.8, "ωB97M(2)": -3.3, "CCSD(T)": -3.5}, "spread_across_methods_in_powers_of_ten": 2.8, "in_ωB97M-V": {"set_by": "the saddle", "ΔH_kJ_per_mol": 206, "log10_of_the_prefactor_of_exp(−ΔH/RT)_per_s": 12.8}}}, "species": [{"species": "GeCl3(O2CH)", "name": "trichloro(formato)germane", "formula": "CHCl3GeO2", "spin": "singlet", "starts_relaxed": {"by the learned potential": 32, "by DFT, until clearly higher": 4}, "in_PBE0-D3(BJ)": {"bonds_to_the_centre": [{"ligand": "Cl", "count": 3, "distances_Å": {"Ge–Cl": 2.109}, "bond_order": 0.92, "relaxed_force_constant_N_per_m": 281, "ligand's_intrinsic_charge_e": -0.26}, {"ligand": "O2CH", "count": 1, "binds": "by 1 of its 2 possible donor atoms", "distances_Å": {"Ge–O": [1.795, 2.874]}, "sum_of_those_bonds'_orders": 0.71, "relaxed_force_constant_N_per_m": 309, "ligand's_intrinsic_charge_e": -0.43}], "angles_degrees": {"Cl–Ge–Cl": [110, 112], "Cl–Ge–O": [102, 111]}, "centre's_charge_e": {"intrinsic": 1.19, "Bader": 2.12}, "dipole_moment_D": 1.42, "highest_filled_level_eV": -8.95, "orbital_gap_eV": 6.76, "zero_point_energy_kJ_per_mol": 74.5, "entropy_at_298_K_J_per_mol_K": 404, "strongest_harmonic_infrared_bands_[cm⁻¹,km/mol]": [[460, 80], [469, 98], [592, 46], [1190, 390], [1815, 260]], "atoms_Å": "Ge 0.000 0.000 0.000; Cl 0.135 -0.795 -1.949; Cl 0.809 1.942 0.027; Cl 0.965 -1.290 1.354; O -1.774 0.027 0.276; C -2.177 0.500 1.458; O -1.446 0.893 2.317; H -3.273 0.474 1.528"}}, {"species": "GeHCl3", "name": "trichlorogermane", "formula": "HCl3Ge", "spin": "singlet", "starts_relaxed": {"by the learned potential": 16, "by DFT, until clearly higher": 3}, "in_PBE0-D3(BJ)": {"bonds_to_the_centre": [{"ligand": "H", "count": 1, "distances_Å": {"Ge–H": 1.516}, "bond_order": 0.87, "relaxed_force_constant_N_per_m": 286, "ligand's_intrinsic_charge_e": -0.07}, {"ligand": "Cl", "count": 3, "distances_Å": {"Ge–Cl": 2.123}, "bond_order": 0.9, "relaxed_force_constant_N_per_m": 267, "ligand's_intrinsic_charge_e": -0.28}], "angles_degrees": {"Cl–Ge–Cl": [108], "Cl–Ge–H": [110, 111]}, "centre's_charge_e": {"intrinsic": 0.92, "Bader": 1.84}, "dipole_moment_D": 1.48, "highest_filled_level_eV": -9.39, "orbital_gap_eV": 7.68, "zero_point_energy_kJ_per_mol": 32.2, "entropy_at_298_K_J_per_mol_K": 329, "strongest_harmonic_infrared_bands_[cm⁻¹,km/mol]": [[178, 7], [416, 12], [444, 189], [702, 101], [2209, 36]], "atoms_Å": "Ge 0.000 0.000 0.000; H 1.104 -0.833 -0.620; Cl 0.609 2.025 0.188; Cl -0.490 -0.735 1.931; Cl -1.747 -0.065 -1.206"}}, {"species": "CO2", "name": "carbon dioxide", "formula": "CO2", "smiles": "O=C=O", "spin": "singlet"}], "run_times": ["search over shapes, conformers and spins, with the learned potential OrbMol-v2, 3 runs (3 to 8 atoms): 7 to 55 s each on 4 vCPUs (AMD EPYC).", "PBE0-D3(BJ) relaxations and vibrations, in the DFT code, 3 runs (3 to 8 atoms): 24 to 415 s each on 4 vCPUs (AMD EPYC).", "single points in four functionals, with PBE0's charges and bond orders, in the DFT code, 4 runs (3 to 8 atoms): 18 to 113 s each on 4 vCPUs (AMD EPYC).", "CCSD(T) in a triple-zeta basis, and MP2 in a quadruple-zeta one, in the DFT code, 2 runs (8 atoms): 69 to 80 s each on 16 vCPUs (AMD EPYC).", "CCSD(T) in a triple-zeta basis, and MP2 in a quadruple-zeta one, in the DFT code (5 atoms): 20 s on 8 vCPUs (AMD EPYC).", "CCSD(T) in a triple-zeta basis, and MP2 in a quadruple-zeta one, in the DFT code (3 atoms): 6 s on 4 vCPUs (AMD EPYC).", "search for the saddle point, with the learned potential OrbMol-v2 (8 atoms): 96 s on 4 vCPUs (AMD EPYC).", "PBE0-D3(BJ) saddle search and vibrations, in the DFT code (8 atoms): 543 s on 4 vCPUs (AMD EPYC)."]}